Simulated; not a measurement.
{"formula": "PdAs2", "space_group": "Pnnm", "property": "optical response and colour of a metal", "method": {"name": "r²SCAN", "program": "dft", "known_error": "In our tests on 21 metals, its reflectance near 633 nm missed the measured one by 4 percentage points in the median, but by 19 to 28 in copper, TiN and AuAl₂, and in an earlier test by 38 in VN."}, "notes": ["The spectrum is that of independent particles, without local fields or spin–orbit coupling. The free electrons' damping isn't calculated, but taken as 0.1 eV. The transitions between bands are smeared by 0.1 eV, and their lifetimes, which would smooth peaks and dips, are left out.", "A reflectance is a flat surface's at normal incidence, and the colour is that of its mirror reflection in daylight. They and ε are means over polarisations. The film is free-standing and has that mean ε, and the sunlight is AM1.5G. The sphere is far smaller than the wavelength, and a value for a range is a mean over photon energy.", "The lowest plasmon is taken as the first energy at which ε₁ rises through zero with an ε₂ under 2, or under 5 if that zero is sharp. The strongest peak of energy loss can lie far higher. Over 8 eV ε₁ often grazes zero, so the plasmon can be many eV wide, and another zero could have counted. Its energy hasn't been tested against measurement."], "caution": "The crystal's structure or ground state is in some doubt; see the notes after the results.", "structure": {"cell": {"a": 4.853, "b": 6.059, "c": 3.843}, "sites": [["Pd", "2a", 0, 0, 0], ["As", "4g", 0.1992, 0.3788, 0]], "relaxed_in": "r²SCAN", "starting_structure": "a calculated one from the Alexandria database"}, "values": {"unscreened_plasma_energy_of_free_electrons_eV": 3.49, "least_unscreened_plasma_energy_over_polarisations_eV": 3.14, "polarisation_of_plasmon_and_onset": "along c", "lowest_plasmon_eV": 19.11, "interband_onset_eV": null, "reflectance_percent": {"450 nm": 59, "550 nm": 54, "633 nm": 55, "650 nm": 55}, "permittivity_at_633_nm": {"ε1": 6.0, "ε2": 26}, "interband_ε2": {"0.5 eV": 9.5, "0.75 eV": 25, "1 eV": 33, "1.25 eV": 29, "1.5 eV": 32, "2 eV": 25, "3 eV": 21, "5 eV": 7.1}, "colour_CIELAB": {"L*": 79, "a*": 1, "b*": -3, "C*": 3}, "sunlight_absorbed_by_an_opaque_piece_percent": 44, "daylight_through_a_10_nm_film_percent": 17, "width_of_hyperbolic_range_eV": 0.0, "absorption_of_a_small_sphere_in_water_um2_per_um3": {"400 to 700 nm": 10, "700 to 1350 nm": 3.6}, "mean_interband_ε2_from_800_to_2500_nm": 27}, "ground_state": {"method": "r²SCAN", "program": "dft", "energy_above_hull_meV_per_atom": 22, "magnetic_order": "none"}, "notes_on_the_results": {"notes": ["The free electrons' plasma energy is 3.49 eV (3.6 along a, 3.1 along b and 3.7 along c). The plasmon is given for light polarised along c, where the crystal conducts best. That polarisation's ε₁ first rises through zero at 0.55 eV, but with an ε₂ of 17 that is too damped to count as a plasmon. The lowest zero that is sharp, or has little loss, is the plasmon at 19.11 eV.", "Up to 8 eV, the mean ε₂ of the transitions between bands has a local peak of 33 at 1.0 eV. For light polarised along c, the ε₂ of the transitions between bands is already over 1 at 0.3 eV, the lowest energy that is looked at, so no onset is given. A clear window, in which it stays under 1 just above the plasmon, is looked for only where the plasmon lies under 5 eV.", "At 633 nm, depending on the polarisation, it reflects 56% along a, 52% along b and 58% along c, a contrast of 6 points.", "The absorption of a small sphere of it in water has no strong, clear peak between 0.5 and 5 eV, but rises to 78 μm² per μm³ by 5 eV. The sphere's plasmon needs ε₁ near −3.5 and a small ε₂.", "From 6.17 eV to 7.79 eV, ε₁ is negative for one polarisation and positive for another, and that is the widest of several such stretches. But to count as hyperbolic it has to be larger in size than ε₂ in both, and no such range is 0.05 eV wide. Within that stretch it comes nearest at 7.28 eV, where ε is −2.1 + 5.1i along a, −0.12 + 5.4i along b and 2.2 + 4.6i along c.", "The remaining notes are on the crystal's structure and ground state.", "The crystal lies 22 meV per atom above another structure of this formula, a measured one (COD 9012346) in space group Pa-3."]}, "run_times": {"this_property": ["r²SCAN single point with independent-particle optics (6 atoms, 480 k-points, 240-point k-mesh for the optics, 94 bands, k·p interpolation between the k-points): 94 s on 4 vCPUs (Intel Xeon)."]}}